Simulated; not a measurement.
{"series": "Liners between two crystals of Ir2Si-terminated IrSi(101)", "what_changes": "the liner, which is one sheet, a film of about 1 nm, or a few such films", "about": "These values are gathered from the members' own records, and the series may have further members that aren't given here. A pair of members is compared in the methods that have both. The methods disagree on it if two put it in opposite orders, each by more than any stated margin, and it's otherwise too close to tell if one is within that margin. Signs are counted likewise. A percentage is null where the mean size is within the margin. Agreement between methods doesn't show that they're right.", "quantities": [{"quantity": "the specific resistance at 300 K, in fΩ m²", "methods_and_checks": ["Landauer transmission at zero bias between perfect leads, by plane-wave DFT, with every method on one structure. The value is 1/G − (1/G₁ + 1/G₂)/2, where G₁ and G₂ are the ballistic conductances of the two leads alone. This method missed its lab check. On sharp joins of 27 pairs of elemental metals, the main method differed from the resistances measured in cold, mostly sputtered multilayers by a factor of 1.8 on average, with 16 too high, and several off by over threefold. A magnet counted by a quarter of the sum of its two spins' resistances. Without the 4 pairs that mix most in those samples the mean factor was 1.6. Where two pairs' measurements differ by over 75%, it ordered them rightly 83% of the time. Through a layer of h-BN it was many orders of magnitude under the one measurement, whose transferred sheet may not have been in clean contact. We found no usable measurement for a conducting liner, a residue or a compound's join."], "members": [{"member": "4 atomic planes of Ru(0001)", "note": "3:12:3 cells of IrSi:Ru:IrSi, with their closest rows 0° apart and strains of up to 2.8%. In r²SCAN, PBEsol, LAK and PBEsol+SOC: a crystal's potential in the slab strays from its bulk's by over 0.15 eV somewhere, so the slab may be too short. Other forms, in r²SCAN: 10.9 (0.01 J/m² higher).", "r²SCAN": 8.0, "PBEsol": 7.73, "LAK": 8.41, "PBEsol+SOC": 10.2}, {"member": "7 atomic planes of N-terminated TiN(111)", "note": "4:14:4 cells of IrSi:TiN:IrSi, with their closest rows of metal or Si atoms 9° apart and strains of up to 1.5%. In r²SCAN, PBEsol, LAK and PBEsol+SOC: a crystal's potential in the slab strays from its bulk's by over 0.15 eV somewhere, so the slab may be too short. Other forms, in r²SCAN: 15.8 (0.04 J/m² higher).", "r²SCAN": 11.4, "PBEsol": 10.5, "LAK": 12.0, "PBEsol+SOC": 10.2}, {"member": "7 atomic planes of Ta-terminated rock-salt TaN(111)", "note": "4:12:4 cells of IrSi:TaN:IrSi, with their closest rows of metal or Si atoms 13° apart and strains of up to 3.1%. The TaN is buckled or distorted, with its atoms 0.5 Å from its crystal's sites on average, and up to 0.8 Å. These values are for the TaN's ideal Ta face. The lowest form that we found with N moved out from beneath such a face (1 N at the upper face, where each plane has 12 sites) is 0.10 J/m² lower in r²SCAN (1.8% of that interface's work). Its resistance in fΩ m² is 20.2 in r²SCAN, 16.1 in PBEsol and 22.8 in LAK. The whole film has also sheared in that form, by about half a Ta–Ta spacing, so its energy and resistance can't be put down to the moved N.", "r²SCAN": 8.98, "PBEsol": 7.68, "LAK": 10.4}], "agreement": {"margin": 0.02, "all methods": {"on_each_member's_sign": {"agree": 3, "disagree": 0}, "on_each_pair's_order": {"agree": 1, "disagree": 1, "too_close_to_tell": 1}}, "PBEsol against r²SCAN": {"on_each_member's_sign": {"agree": 3, "disagree": 0}, "on_each_pair's_order": {"agree": 2, "disagree": 1}, "mean_difference": -0.823, "mean_absolute_difference_as_percent_of_the_mean_size": 8.7, "mean_absolute_difference_in_changes_between_members_as_percent_of_their_mean_size": 30.3}, "LAK against r²SCAN": {"on_each_member's_sign": {"agree": 3, "disagree": 0}, "on_each_pair's_order": {"agree": 3, "disagree": 0}, "mean_difference": 0.81, "mean_absolute_difference_as_percent_of_the_mean_size": 8.6, "mean_absolute_difference_in_changes_between_members_as_percent_of_their_mean_size": 29.7}, "PBEsol+SOC against r²SCAN": {"on_each_member's_sign": {"agree": 2, "disagree": 0}, "on_each_pair's_order": {"agree": 0, "disagree": 0, "too_close_to_tell": 1}, "mean_difference": 0.5, "mean_absolute_difference_as_percent_of_the_mean_size": 17.5, "mean_absolute_difference_in_changes_between_members_as_percent_of_their_mean_size": 100.0}}}, {"quantity": "the work of adhesion (the least, where several interfaces were parted), in J/m²", "methods_and_checks": ["Plane-wave DFT, at 0 K, with the other methods as single points. Works of adhesion missed our lab check, on 12 similar pairs, nearly all with Cu. Clean cells at 0 K differed from the measurements, most of which were made hot, by 99% of their size on average (10 too high)."], "members": [{"member": "4 atomic planes of Ru(0001)", "note": "3:12:3 cells of IrSi:Ru:IrSi, with their closest rows 0° apart and strains of up to 2.8%.", "r²SCAN": 3.81, "PBEsol": 4.14, "RPBE": 3.12}, {"member": "7 atomic planes of N-terminated TiN(111)", "note": "4:14:4 cells of IrSi:TiN:IrSi, with their closest rows of metal or Si atoms 9° apart and strains of up to 1.5%.", "r²SCAN": 1.95, "PBEsol": 2.38, "RPBE": 1.27}, {"member": "7 atomic planes of Ta-terminated rock-salt TaN(111)", "note": "4:12:4 cells of IrSi:TaN:IrSi, with their closest rows of metal or Si atoms 13° apart and strains of up to 3.1%. The TaN is buckled or distorted, with its atoms 0.5 Å from its crystal's sites on average, and up to 0.8 Å. These values are for the TaN's ideal Ta face. The lowest form that we found with N moved out from beneath such a face (1 N at the upper face, where each plane has 12 sites) is 0.10 J/m² lower in r²SCAN (1.8% of that interface's work). Parting that form where it has such N takes 5.40 J/m² in r²SCAN, counted to bare TaN that keeps the moved N, and not to the ideal bare face, which mostly lies higher. The whole film has also sheared in that form, by about half a Ta–Ta spacing, so its energy and resistance can't be put down to the moved N.", "r²SCAN": 5.27, "PBEsol": 5.47, "RPBE": 4.57}], "agreement": {"margin": 0.05, "all methods": {"on_each_member's_sign": {"agree": 3, "disagree": 0}, "on_each_pair's_order": {"agree": 3, "disagree": 0}}, "PBEsol against r²SCAN": {"on_each_member's_sign": {"agree": 3, "disagree": 0}, "on_each_pair's_order": {"agree": 3, "disagree": 0}, "mean_difference": 0.32, "mean_absolute_difference_as_percent_of_the_mean_size": 8.7, "mean_absolute_difference_in_changes_between_members_as_percent_of_their_mean_size": 6.9}, "RPBE against r²SCAN": {"on_each_member's_sign": {"agree": 3, "disagree": 0}, "on_each_pair's_order": {"agree": 3, "disagree": 0}, "mean_difference": -0.69, "mean_absolute_difference_as_percent_of_the_mean_size": 18.8, "mean_absolute_difference_in_changes_between_members_as_percent_of_their_mean_size": 0.6}}}]}